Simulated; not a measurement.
{"formula": "ScIr3Al2", "space_group": "P4/mmm", "property": "optical response and colour of a metal", "method": {"name": "r²SCAN", "program": "dft", "known_error": "In our tests on 21 metals, its reflectance near 633 nm missed the measured one by 4 percentage points in the median, but by 19 to 28 in copper, TiN and AuAl₂, and in an earlier test by 38 in VN."}, "notes": ["The spectrum is that of independent particles, without local fields or spin–orbit coupling. The free electrons' damping isn't calculated, but taken as 0.1 eV. The transitions between bands are smeared by 0.1 eV, and their lifetimes, which would smooth peaks and dips, are left out.", "A reflectance is a flat surface's at normal incidence, and the colour is that of its mirror reflection in daylight. They and ε are means over polarisations. The film is free-standing and has that mean ε, and the sunlight is AM1.5G. The sphere is far smaller than the wavelength, and a value for a range is a mean over photon energy.", "The lowest plasmon is taken as the first energy at which ε₁ rises through zero with an ε₂ under 2, or under 5 if that zero is sharp. The strongest peak of energy loss can lie far higher. Over 8 eV ε₁ often grazes zero, so the plasmon can be many eV wide, and another zero could have counted. Its energy hasn't been tested against measurement."], "values": {"unscreened_plasma_energy_of_free_electrons_eV": 4.23, "least_unscreened_plasma_energy_over_polarisations_eV": 3.96, "polarisation_of_plasmon_and_onset": "none, as they are those of the mean ε", "lowest_plasmon_eV": 20.59, "interband_onset_eV": null, "reflectance_percent": {"450 nm": 43, "550 nm": 45, "633 nm": 50, "650 nm": 50}, "permittivity_at_633_nm": {"ε1": 3.0, "ε2": 16}, "interband_ε2": {"0.5 eV": 63, "0.75 eV": 40, "1 eV": 26, "1.25 eV": 20, "1.5 eV": 18, "2 eV": 16, "3 eV": 13, "5 eV": 14}, "colour_CIELAB": {"L*": 73, "a*": 3, "b*": 3, "C*": 4}, "sunlight_absorbed_by_an_opaque_piece_percent": 47, "daylight_through_a_10_nm_film_percent": 30, "width_of_hyperbolic_range_eV": 0.0, "absorption_of_a_small_sphere_in_water_um2_per_um3": {"400 to 700 nm": 15, "700 to 1350 nm": 5.8}, "mean_interband_ε2_from_800_to_2500_nm": 31}, "structure": {"cell": {"a": 3.036, "c": 9.4}, "sites": [["Sc", "1a", 0, 0, 0], ["Ir", "1d", 0.5, 0.5, 0.5], ["Ir", "2h", 0.5, 0.5, 0.1849], ["Al", "2g", 0, 0, 0.3389]], "relaxed_in": "r²SCAN", "starting_structure": "a calculated one from the Alexandria database"}, "ground_state": {"method": "r²SCAN", "program": "dft", "energy_above_hull_meV_per_atom": 33, "magnetic_order": "none"}, "notes_on_the_results": {"notes": ["The free electrons' plasma energy is 4.23 eV (4.4 across c and 4.0 along c). The mean ε₁ first rises through zero at 1.41 eV, but with an ε₂ of 19 that is too damped to count as a plasmon. The lowest zero that is sharp, or has little loss, is the plasmon at 20.59 eV.", "Up to 8 eV, the mean ε₂ of the transitions between bands has local peaks of 63 at 0.5 eV and 13 at 4.9 eV. It is already over 1 at 0.3 eV, the lowest energy that is looked at, so no onset is given. A clear window, in which it stays under 1 just above the plasmon, is looked for only where the plasmon lies under 5 eV.", "At 633 nm, by axis, ε is 6.5 + 19i across c and −4.0 + 11i along c. Depending on the polarisation, it reflects 48% across c and 53% along c, a contrast of 5 points.", "The absorption of a small sphere of it in water has no strong, clear peak between 0.5 and 5 eV, but rises to 39 μm² per μm³ by 5 eV. The sphere's plasmon needs ε₁ near −3.5 and a small ε₂.", "From 0.94 eV to 2.29 eV, ε₁ is negative for one polarisation and positive for another, and that is the widest of several such stretches. But to count as hyperbolic it has to be larger in size than ε₂ in both, and no such range is 0.05 eV wide. Within that stretch it comes nearest at 1.56 eV, where ε is 8.1 + 19i across c and −10 + 16i along c."]}, "run_times": {"this_property": ["r²SCAN single point with independent-particle optics (6 atoms, 726 k-points, 363-point k-mesh for the optics, 83 bands, k·p interpolation between the k-points): 59 s on 4 vCPUs (AMD EPYC)."]}}